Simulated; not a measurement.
{"property": "how strain changes a hop's barrier", "host": "rutile SnO2", "formula": "SnO2", "defect": "Ge on a site of Sn paired with a vacancy of Sn", "symbol": "Ge_Sn–v_Sn", "method": "Plane-wave PAW DFT, in a supercell of 120 sites with one k-point away from Γ, Gaussian smearing of 0.01 eV and no symmetry, at 0 K and without vibrations, dispersion or spin–orbit coupling. The starts are the lowest form and the highest saddle of the lowest path for long-range travel that a search with elastic bands had found in r²SCAN, without strain and with an older build. That path keeps the vacancy within 4.7 Å of the guest. r²SCAN relaxed the atoms to 0.005 eV/Å without strain, and to 0.01 at each strain of the series. The saddle, to twice those forces, came from a minimum-mode search that tested its curvature and order once but not its ends, and was mostly followed by relaxations across that mode and our own Newton steps along it. HSE06 and PBEsol each moved the atoms again, without strain. Each method has its own lattice and elastic constants, and its cutoff's middle is 570 eV in r²SCAN, 510 eV in HSE06 and 510 eV in PBEsol. Each relaxed cell was searched for lower electronic states. A strained one starts from the unstrained structure and magnetic order, so another form may come lower under strain. Dipoles come from the stress less the perfect supercell's, averaged over the defect's own symmetry. Charged formation energies have Kumagai and Oba's correction, with r²SCAN's static permittivity and its slope in the strain. Their dipoles take the band edge's own slope, in place of the program's estimated offset. A barrier is a plain difference of energies.", "known_error": "This kind missed its check against measurements. The main methods missed five measured migration volumes, all small, by 93% of their mean size on average. Only one was in a host with a gap, germanium, where r²SCAN has the right sign but over twice the size. No saddle's anisotropy was checked. A migration volume can depend on the supercell's size, mostly in oxides and Ge. In r²SCAN a larger supercell changed 13 of 77 migration volumes by over 10% and 0.5 Å³, with a median of 19% among those. Ten of them were among the 32 in oxides, and two among the five in Ge.", "definitions": "Strain and stress are positive in tension. The conventional cell's a lies along x and its b in the plane of x and y, and tensors are listed as xx, yy, zz, yz, xz and xy. The elastic dipole is minus the formation energy's slope in the strain, with the atoms' chemical potentials fixed. The relaxation volume is that energy's slope in the pressure, where 1 Å³ is 6.24 meV/GPa. It's the crystal's change of volume at a fixed number of sites. An atom's listed neighbours are only its nearest, and may leave out bonds that are over about a tenth longer. So these volumes and the series leave out the new site that a vacancy's atom may take elsewhere, which its formation volume and enthalpy would include. A charged defect's values depend on where its electrons go, and have the Fermi level tied to the valence band's top unless they name the conduction band. Where a strain splits either edge, dipoles and slopes take its mean. The barrier is the saddle's energy over the lowest form's, which needn't lie beside it, and leaves out the defect's formation. The migration dipole is the saddle's less the mean over the lowest form's orientations, and a positive migration volume means that pressure raises the barrier. Under biaxial strain the crystal is a film on the named plane with a free face, and under uniaxial stress a bar along the named direction with free sides, both by linear elasticity. Slopes are for the printed orientation under each equivalent plane or direction. The series takes at each sign the one that lowers the energy most, as if the defect could turn, and does so for the form and the saddle separately, so it gives the easiest copy of this hop, which needn't be enough for long-range travel. The barrier's slopes hold only while a strain splits the lowest form's orientations by less than kT.", "notes": ["In the search its energy depended noticeably on the supercell's size.", "Another form lay within 0.15 eV of the lowest, and could fall below it under strain.", "Another path's top lay within 0.15 eV of this saddle, and could come lower under strain.", "This charge needn't be the stable one at a given Fermi level.", "The series changes the barrier by more than the margin at which the search met another saddle on this path. No such rival was strained, so at the larger strains this needn't be the barrier to travel.", "In r²SCAN the correction for the charge's images gives +4 Å³ of the relaxation volume of the lowest form, which is less sure for that."], "host_crystal": {"space_group": "P4_2/mnm", "a_b_c_Å": {"r²SCAN": [4.76, 4.76, 3.201], "HSE06": [4.755, 4.755, 3.188], "PBEsol": [4.769, 4.769, 3.212]}, "volume_per_atom_Å3": {"r²SCAN": 12.08, "HSE06": 12.01, "PBEsol": 12.18}, "bulk_modulus_GPa": {"r²SCAN": 203, "HSE06": 206, "PBEsol": 187}, "elastic_constants_in_r²SCAN_GPa": {"C11": 255, "C12": 174, "C13": 152, "C33": 437, "C44": 100, "C66": 205}, "band_gap_eV": {"r²SCAN": 1.78, "HSE06": 2.94, "PBEsol": 0.92}, "gap_under_pressure_meV_per_GPa": {"r²SCAN": 53.5, "HSE06": 55.0, "PBEsol": 53.6}}, "lowest_form": {"charge": -4, "net_spin_μB": 0, "structure_in_r²SCAN": {"point_group_within_0.1_Å": "mm2", "in_words": "One Ge has 2 O at 1.78 Å and 4 O at 1.99 to 2.05 Å, and lies on a site of Sn, which in the perfect crystal has 6 neighbours at a mean 2.06 Å. A site of Sn, which in the perfect crystal has 6 neighbours at a mean 2.06 Å, is empty, with 6 O at 2.08 to 2.31 Å from its middle. The host's other largest moves are O by 0.31 Å and O by 0.31 Å.", "nearest_atoms_Å": ["Ge 0.00 0.00 -1.56", "O -0.91 0.93 -0.35", "O 0.91 -0.93 -0.35", "O -1.42 -1.39 -1.68", "O 1.41 1.39 -1.68", "O 0.88 -0.89 -3.18", "O -0.88 0.89 -3.18", "O 1.48 1.47 1.57", "O -1.48 -1.47 1.57", "O 0.97 -0.99 3.30", "O -0.97 0.99 3.30"]}, "Bader_charges_and_volumes_in_r²SCAN": "Ge +2.55 e and 6.4 Å³; the perfect host's O -1.31 e and 13.2 Å³; the perfect host's Sn +2.63 e and 9.9 Å³", "elastic_dipole_eV": {"r²SCAN": [2.6, 2.6, 2.2, 0.0, 0.0, 0.4], "HSE06": [3.5, 3.5, 3.3, 0.0, 0.0, 0.8], "PBEsol": [2.3, 2.3, 1.8, 0.0, 0.0, 0.9]}, "relaxation_volume_Å3": {"r²SCAN": 2.0, "HSE06": 2.7, "PBEsol": 1.9}, "relaxation_volume_with_the_Fermi_level_at_the_conduction_band_Å3": {"r²SCAN": -32.3, "HSE06": -32.6, "PBEsol": -32.5}}, "saddle": {"charge": -4, "net_spin_μB": 0, "structure_in_r²SCAN": {"point_group_within_0.1_Å": "1", "in_words": "One Ge lies between the sites, with 3 O at 1.62 to 1.76 Å. A site of Sn, which in the perfect crystal has 6 neighbours at a mean 2.06 Å, is empty, with 6 O at 2.08 to 2.13 Å from its middle. A site of Sn, which in the perfect crystal has 6 neighbours at a mean 2.06 Å, is empty, with 6 O at 2.11 to 2.25 Å from its middle.", "nearest_atoms_Å": ["Ge -0.35 -0.35 0.06", "O 0.34 0.59 -1.06", "O -0.07 -1.89 0.84", "O -1.89 -0.07 0.85", "O -0.02 -1.94 -2.41", "O -2.52 -2.46 -0.77", "O 2.77 -0.20 0.76", "O -0.18 2.82 0.77", "O -2.03 -0.05 -2.44", "O 2.34 2.31 2.45", "O 0.30 0.30 2.34", "O 2.38 2.34 -0.98"]}, "Bader_charges_and_volumes_in_r²SCAN": "Ge +2.43 e and 9.0 Å³", "elastic_dipole_eV": {"r²SCAN": [16.7, 18.0, 11.4, -6.1, -5.6, -0.1], "HSE06": [18.8, 19.3, 13.4, -6.1, -5.9, -0.2], "PBEsol": [14.1, 16.2, 8.8, -5.8, -4.9, -0.2]}, "relaxation_volume_Å3": {"r²SCAN": 12.8, "HSE06": 14.1, "PBEsol": 12.1}, "relaxation_volume_with_the_Fermi_level_at_the_conduction_band_Å3": {"r²SCAN": -21.4, "HSE06": -21.2, "PBEsol": -22.2}}, "hop": {"largest_moves_between_its_ends": "Ge by (1.0, 1.9, 1.5) Å", "barrier_eV": {"r²SCAN": 2.7, "HSE06": 2.64, "PBEsol": 2.6}, "migration_dipole_eV": {"r²SCAN": [14.2, 15.6, 9.3, -6.1, -5.6, -0.1], "HSE06": [15.4, 16.0, 10.3, -6.1, -5.9, -0.2], "PBEsol": [11.9, 14.1, 7.2, -5.8, -4.9, -0.2]}, "migration_volume_Å3": {"r²SCAN": 11.0, "HSE06": 11.5, "PBEsol": 10.3}, "slopes_of_the_barrier": {"meV_per_%_of_biaxial_strain": {"(0 0 1)": {"r²SCAN": -234, "HSE06": -244, "PBEsol": -209}}, "meV_per_%_of_strain_under_uniaxial_stress": {"[1 0 0]": {"r²SCAN": -36, "HSE06": -47, "PBEsol": -23}, "[0 1 0]": {"r²SCAN": -58, "HSE06": -55, "PBEsol": -58}}}, "classical_rates_with_an_assumed_prefactor_of_1e13_per_s": {"at_400_°C": {"log10_of_hops_per_s": {"r²SCAN": -7.2, "HSE06": -6.8, "PBEsol": -6.5}, "factor_at_1_GPa_of_pressure": {"r²SCAN": 0.31, "HSE06": 0.29, "PBEsol": 0.33}, "range_of_the_methods_in_decades": 0.7}}}, "agreement_of_the_methods": "Each of the defect's volumes and slopes has 3 methods. Of the 8 that aren't close to zero, they agree on every sign, and their range is a median 12% of the largest size.", "series_in_r²SCAN": {"hydrostatic_pressure": {"volume_change_%": [-1.5, 0.0, 1.5], "pressure_GPa": [3.18, 0.0, -2.92], "lowest_form": {"mean_distance_from_Ge_to_its_4_nearest_O_Å": [1.87, 1.882, 1.894], "mean_distance_from_an_empty_site_of_Sn_to_its_neighbours_Å": [2.18, 2.209, 2.237]}, "saddle": {"mean_distance_from_Ge_to_its_3_nearest_O_Å": [1.709, 1.709, 1.71], "mean_distance_from_an_empty_site_of_Sn_to_its_neighbours_Å": [2.118, 2.14, 2.162]}, "barrier_eV": [2.901, 2.695, 2.484]}, "biaxial_strain_on_(0 0 1)": {"strain_%": [-2.0, -1.0, 0.0, 1.0, 2.0], "stress_GPa": [-6.9, -3.34, 0.0, 3.11, 6.0], "volume_change_per_unit_strain": 1.31, "lowest_form": {"mean_distance_from_Ge_to_its_4_nearest_O_Å": [1.854, 1.867, 1.882, 1.898, 1.915], "mean_distance_from_an_empty_site_of_Sn_to_its_neighbours_Å": [2.169, 2.19, 2.209, 2.227, 2.244]}, "saddle": {"mean_distance_from_Ge_to_its_3_nearest_O_Å": [1.705, 1.707, 1.709, 1.712, 1.716], "mean_distance_from_an_empty_site_of_Sn_to_its_neighbours_Å": [2.116, 2.128, 2.14, 2.152, 2.164]}, "barrier_eV": [3.139, 2.924, 2.695, 2.459, 2.221]}, "uniaxial_stress_along_[1 0 0]_unless_another_is_named": {"strain_%": [-1.0, 0.0, 1.0], "stress_GPa": [-1.27, 0.0, 1.29], "volume_change_per_unit_strain": 0.26, "lowest_form": {"mean_distance_from_Ge_to_its_4_nearest_O_Å": [1.879, 1.882, 1.885], "mean_distance_from_an_empty_site_of_Sn_to_its_neighbours_Å": [2.205, 2.209, 2.213]}, "saddle": {"direction": ["[1 0 0]", null, "[0 1 0]"], "mean_distance_from_Ge_to_its_3_nearest_O_Å": [1.711, 1.709, 1.712], "mean_distance_from_an_empty_site_of_Sn_to_its_neighbours_Å": [2.139, 2.14, 2.143]}, "barrier_eV": [2.724, 2.695, 2.635]}}, "run_times": ["r²SCAN relaxation and search for lower states of the perfect supercell, in the DFT code (120 atoms): 69 s on 8 vCPUs (AMD EPYC).", "r²SCAN relaxation and search for lower states, in the DFT code (119 atoms): 169 s on 8 vCPUs (AMD EPYC 9755).", "r²SCAN relaxations and searches for lower states under strain of the perfect supercell, in the DFT code, 4 runs (120 atoms): 148 to 257 s each on 8 vCPUs (AMD EPYC, Intel Xeon).", "r²SCAN relaxations and searches for lower states under strain, in the DFT code (119 atoms): 963 s on 8 vCPUs (AMD EPYC).", "r²SCAN saddle search and search for lower states, in the DFT code (119 atoms): 906 s on 8 vCPUs (AMD EPYC 9755).", "r²SCAN saddle searches and searches for lower states under strain, in the DFT code (119 atoms): 1,153 s on 8 vCPUs (AMD EPYC 9755).", "HSE06 relaxation and search for lower states of the perfect supercell, in the DFT code (120 atoms): 27 s on one H200.", "HSE06 relaxation and search for lower states, in the DFT code (119 atoms): 24 s on one H100.", "HSE06 saddle search and search for lower states, in the DFT code (119 atoms): 28 s on one H100.", "PBEsol relaxation and search for lower states of the perfect supercell, in the DFT code (120 atoms): 44 s on 8 vCPUs (AMD EPYC).", "PBEsol relaxation and search for lower states, in the DFT code (119 atoms): 224 s on 8 vCPUs (Intel Xeon).", "PBEsol saddle search and search for lower states, in the DFT code (119 atoms): 157 s on 8 vCPUs (AMD EPYC 9755)."]}